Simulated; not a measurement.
{"formula": "La2MgZn4Ga3", "space_group": "P-4m2", "property": "relaxed structure and formation energy", "method": {"name": "r²SCAN", "program": "dft", "known_error": "On alloys and other crystals with few anions or none in our tests, it missed measured formation enthalpies by 0.05 eV per atom and volumes by 1.5% on average. Its competing phases and elements may have used any of our builds. Put on one zero, their energies agreed within 0.13 meV per atom in nine of ten, but about one magnetic run in fifty ended in another state."}, "notes": ["A learned potential took the relaxation's first steps, and DFT finished it. No distortion of lower symmetry was looked for, except any that an order of spins or orbitals brings, so the crystal may be unstable against one.", "The hull is built from a list of measured and predicted phases of these elements, in the same method. Most of those were relaxed by a learned potential and then loosely by DFT, which in a few left the potential's cell as it was.", "The states at the Fermi level are averaged over about 0.1 eV.", "A label such as Zn1 counts that element's sites, in the structure's order.", "Our list of phases has no other structure of this formula, so none was compared."], "structure": {"cell": {"a": 4.322, "c": 10.789}, "sites": [["La", "2g", 0, 0.5, 0.2637], ["Mg", "1a", 0, 0, 0], ["Zn", "1c", 0.5, 0.5, 0.5], ["Zn", "1d", 0, 0, 0.5], ["Zn", "2g", 0, 0.5, 0.8587], ["Ga", "1b", 0.5, 0.5, 0], ["Ga", "2g", 0, 0.5, 0.6295]], "relaxed_in": "r²SCAN", "before_relaxation": {"source": "a calculated one from the Alexandria database", "space_group": "P-4m2", "cell": {"a": 4.343, "c": 10.899}, "sites": [["La", "2g", 0, 0.5, 0.2635], ["Mg", "1a", 0, 0, 0], ["Zn", "1c", 0.5, 0.5, 0.5], ["Zn", "1d", 0, 0, 0.5], ["Zn", "2g", 0, 0.5, 0.8583], ["Ga", "1b", 0.5, 0.5, 0], ["Ga", "2g", 0, 0.5, 0.6306]]}}, "values": {"formation_energy_eV_per_atom": -0.518, "energy_above_hull_meV_per_atom": 8, "cohesive_energy_eV_per_atom": 2.92, "band_gap_eV": 0.0, "states_at_fermi_level_per_eV_per_atom": 0.33, "unenhanced_sommerfeld_coefficient_mJ_per_K2_per_mol_of_atoms": 0.78, "density_g_per_cm3": 6.37, "volume_Å3_per_atom": 20.15, "magnetic_order": "none", "dimensions_of_bonding": 3, "is_polar": false, "nearest_neighbours_Å": {"Zn–Ga": 2.47, "Mg–Zn": 2.64, "La–Ga": 3.27}, "neighbours": {"La": "6 Ga (4 at 3.27 and 2 at 3.57 Å), 8 Zn (4 at 3.33 and 4 at 3.34 Å) and 2 Mg at 3.57 Å", "Mg": "4 Zn at 2.64 Å, 4 Ga at 3.06 Å and 4 La at 3.57 Å [distorted cuboctahedron]", "Zn1 and Zn2": "4 Ga at 2.57 Å, 4 Zn at 3.06 Å and 4 La at 3.34 Å [distorted cuboctahedron]", "Zn3": "3 Ga (1 at 2.47 and 2 at 2.64 Å), 2 Mg at 2.64 Å and 4 La at 3.33 Å", "Ga1": "4 Zn at 2.64 Å, 4 Mg at 3.06 Å and 4 La at 3.57 Å [distorted cuboctahedron]", "Ga2": "5 Zn (1 at 2.47 and 4 at 2.57 Å) and 4 La at 3.27 Å"}, "lowest_mixture_of_other_formulas": [{"formula": "La2Zn5Ga3", "space_group": "Ibam", "share_of_atoms": 0.5, "formation_energy_eV_per_atom": -0.543, "structure_is_from": "Alexandria"}, {"formula": "LaMg2Ga2", "space_group": "I4/mmm", "share_of_atoms": 0.25, "formation_energy_eV_per_atom": -0.523, "structure_is_from": "OQMD"}, {"formula": "LaZn3Ga", "space_group": "I4mm", "share_of_atoms": 0.25, "formation_energy_eV_per_atom": -0.495, "structure_is_from": "Alexandria"}], "energy_above_that_mixture_meV_per_atom": 8}, "notes_on_the_results": {"notes": ["The formation energy is relative to double hcp La, hcp Mg, hcp Zn and α-Ga.", "No lower state came from starting with parallel or opposed spins."]}, "run_times": {"relaxation_and_ground_state": ["The learned potential PET-MAD, first guess at the structure, which DFT may not use (10 atoms): 9 s on 4 vCPUs (Intel Xeon).", "r²SCAN single point, 8 runs (10 atoms): from 12 s (192 k-points, light settings) to 34 s (192 k-points, spin-polarised, light settings) on 4 vCPUs (AMD EPYC), summing to 2.8 min.", "r²SCAN single point, 4 runs (20 atoms, spin-polarised, light settings): from 9 s (98 k-points) to 20 s (96 k-points) on 16 vCPUs (AMD EPYC), summing to 58 s.", "r²SCAN relaxation, 2 runs (10 atoms, 5 steps): 12 s (196 k-points) and 16 s (432 k-points) on 16 vCPUs (AMD EPYC).", "r²SCAN single point with band energies (10 atoms, 256 k-points, bands at 121 k-points): 10 s on 16 vCPUs (AMD EPYC).", "Together these used 38 vCPU-minutes."]}}